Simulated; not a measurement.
{"fragment": "Ir(C2H4)2(acac)", "formula": "IrC9H15O2", "covered_by": "acac*, 3 in the cell, or 1.6 a nm²", "abbreviations": {"acac": "acetylacetonate, C5H7O2"}, "face": "Ir(211)", "about": "Part of a network of reactions for the thermal atomic layer deposition of Ir on itself. The slab was cut from the crystal at rev-vdW-DF2's lattice (a = 3.859 Å), and is 8.5 Å thick, with its lowest 50% of atoms held. It has (111) terraces three atoms wide, between (100) steps. In rev-vdW-DF2's tests of this slab with Cl, CO and an adatom, a finer k-mesh than the energies' moved an energy of adsorption by up to 0.008 eV (0.4%), a wider cell (where the site was the same) by 0.009 eV (0.5%), and more held layers by 0.02 eV (1.2%), where the percentages are of those energies' mean size.", "method": "Plane-wave PAW DFT in our DFT code. rev-vdW-DF2 made the structures and vibrations, from starts that learned potentials proposed, and r²SCAN+rVV10, optB88-vdW and RPBE are single points on those structures. optB88-vdW is close kin to rev-vdW-DF2, so their agreement shows little. RPBE has no dispersion, so it binds large fragments too weakly, to the slab and to each other. A star marks what is adsorbed. Energies are electronic, with no zero-point energy unless they say so. PET-MAD ran with D3 dispersion. The slab is Ir120, with its lowest 60 atoms held, in a cell of 1.82 nm² by 27.5 Å, with a dipole correction. Its k-mesh is 2×2 shifted for structures and 2×2 shifted for energies, which are extrapolated from a Gaussian smearing of 0.2 eV. Each energy had a search for lower electronic states. rev-vdW-DF2's also tested for a magnet, and the other methods have spin only where it found one. In a bond or a structure the slab's atoms are marked (s) and the layer's (l), and z is from the slab's highest atom under the layer alone. Atoms count as bonded within 1.22 times the sum of their covalent radii plus 0.1 Å, and hollows of different stacking aren't told apart. Wavenumbers are with the slab held still, so by the reduced mass the stretch of a bond to one of its atoms is too low, by up to about half where that atom is much the lighter. The layer is held still too, so the stretch of a heavy atom's bond to one of its light atoms can be several times too low. The layer's copies are spectators, and whatever the equation names is added to them. Every structure has that same count, which stay whole on the slab but are arranged anew, and its energy is taken against the layer alone, as its own search arranged it, which needn't be the lowest way. What is added can squeeze the spectators into the rest of a small cell, which can cost more than on a wide face at this coverage. Only a metal atom that is added, bare or in a complex, may bond to spectators, and not if one of its ligands is their like. Any other bond to one counts as another species, and so as another step. Whether such a layer would form, or last at a process's temperature, isn't tested here.", "the_layer_alone_in_rev-vdW-DF2": {"copies_by_their_bonds": {"C to 1 Ir (×2); O to 1 Ir (×2)": 2, "C to 1 Ir (×3); O to 1 Ir (×2)": 1}}, "known_errors": ["Against 9 binding energies of H, O and small molecules on Ru, Rh and Ir, derived from measurements, the mean absolute error was 0.33 eV (29% of the mean size) in rev-vdW-DF2, 0.49 (43%) in r²SCAN+rVV10, 0.33 (29%) in optB88-vdW and 0.29 (25%) in RPBE. In rev-vdW-DF2, all of them were too strong. RPBE's error is mostly that of NH₃ and two alkanes, which it binds too weakly or not at all. In rev-vdW-DF2, 7 differences between them of over 0.2 eV (0.61 on average) were 25% off, and 100% had the right sign. So rev-vdW-DF2 missed our pass mark (0.2 eV and 25%, with differences under 50% off and 85% right in sign). Trends between faces are barely tested. No measured case had a halogen, a precursor or a large ligand, or was on Mo or a compound.", "In all 26 whole reactions that were checked against tabulated enthalpies (of metal halides, carbonyls and RuO₄), all four methods put the way from the gaseous precursor to the film too far uphill, by a mean 1.6 to 1.9 eV a molecule (47% to 57% of the mean size). Their spread doesn't show this error, and how it's shared among the steps is unknown.", "That check is of clean faces. Among spectators only two values were checked, water's binding among O on Ru and CO's barrier to burning among O on Rh (with 0.44 of a layer, against the measured 0.5), and the mean absolute error was 0.18 eV (20% of the mean size) in rev-vdW-DF2, 0.33 (37%) in r²SCAN+rVV10, 0.18 (21%) in optB88-vdW and 0.27 (30%) in RPBE. These are too few for a pass.", "A lower arrangement may exist. A fragment that is no step's reactant has seldom had such a start.", "Of 161 random states and tops on covered faces, a search twice as long from another seed found one lower by over 0.1 eV for 29 (18%), by 1.12 eV at most, and only a higher one for 25. It found one for 1 of the 2 that had none.", "In 14 random cases with no spin in the narrower cells, VASP's r²SCAN+rVV10 gave the saddles' heights over their two ends within 0.008 eV of this program's on average (1.0% of their mean size), and 0.04 eV at worst."], "search": "The learned potential PET-MAD relaxed 56 starts, and then 32 changes to the lowest. The starts brought the free molecule down onto the layer or into a hole in it, or took its poses from the clean face, so a lower form may lie behind a barrier. Some were set aside, as it broke up (3 starts); it bonded to a spectator (3 starts). Another learned potential relaxed the lowest again. DFT relaxed 4 of the proposed structures.", "reaction": "Ir(C2H4)2(acac)(g) → Ir(C2H4)2(acac)*", "its_energy_eV": {"covered": {"rev-vdW-DF2": -2.32, "r²SCAN+rVV10": -2.74, "optB88-vdW": -2.6, "RPBE": 0.26, "range": "3.00 eV, 152% of their mean size (0.42 eV without RPBE)", "signs": "differ, but only by RPBE's"}, "clean": {"rev-vdW-DF2": -3.2, "r²SCAN+rVV10": -3.92, "optB88-vdW": -3.1, "RPBE": -0.46}}, "rise_from_the_clean_face_eV": {"rev-vdW-DF2": 0.88, "r²SCAN+rVV10": 1.18, "optB88-vdW": 0.5, "RPBE": 0.72, "range": "0.68 eV, 83% of their mean size (0.68 eV without RPBE)", "signs": "agree"}, "entrance": "PET-MAD pressed the molecule through the layer onto the slab and lifted it off in several ways, and DFT relaxed only the highest point of the lowest one or two, with the height of its centre held and springs that keep its bonds from stretching far, which can raise it. A point whose layer then moved by over 0.8 Å is passed over, so the easiest way in may be lower. It lay 4.2 Å from the slab, and at -0.35 eV against the free molecule in rev-vdW-DF2. So no clear barrier over the gas was seen, but the potential may hide one further in. The layer moved by up to 0.7 Å in that relaxation, so a point further in may lie higher.", "in_rev-vdW-DF2": {"bonded": "Ir to 2 Ir", "bonded_on_the_clean_face": "Ir to 2 Ir; C to 1 Ir (×3); H to 1 Ir; O to 1 Ir (×2)", "bonds_to_the_slab_Å": {"Ir1–Ir(s)": [2.67, 2.67]}, "own_bonds_Å": {"Ir1–C2": 2.19, "Ir1–C5": 2.17, "C2–C5": 1.42, "Ir1–C8": 2.17, "Ir1–C11": 2.15, "C8–C11": 1.41, "C14–C18": 1.5, "Ir1–O19": 2.1, "C18–O19": 1.29, "C18–C20": 1.4, "C20–C22": 1.41, "C22–C23": 1.51, "Ir1–O27": 2.16, "C22–O27": 1.28}, "bader_charge_e": 0.14, "bader_charges_e": {"Ir1": 0.71, "C2": -0.11, "C5": -0.09, "C8": -0.1, "C11": -0.09, "C14": 0.01, "C18": 0.71, "O19": -1.08, "C20": -0.05, "C22": 0.78, "C23": 0.01, "O27": -1.07}, "work_function_eV": {"the_layer_alone": 4.23, "with_it": 3.94}, "wavenumbers_cm-1": "30 47 47 59 67 92 106 109 112 122 128 167 170 192 203 217 239 246 257 283 369 403 424 430 486 502 530 582 636 667 739 768 772 794 799 914 921 922 939 941 978 990 991 1001 1001 1009 1013 1178 1184 1188 1194 1224 1246 1326 1329 1374 1399 1402 1418 1420 1422 1434 1470 1475 1506 1530 2915 2953 2980 3007 3010 3020 3031 3040 3047 3055 3086 3097 3112 3126 3161", "to_the_nearest_spectators_Å": ["H6–O(l) 2.15", "H7–H(l) 2.24", "H9–O(l) 2.44"], "structure_Å": "Ir1 0.00 0.00 2.29; C2 -0.61 -0.99 4.15; H3 -1.57 -0.57 4.47; H4 0.17 -0.97 4.91; C5 -0.56 -1.93 3.09; H6 0.25 -2.66 3.03; H7 -1.49 -2.24 2.61; C8 2.09 0.53 2.03; H9 2.19 1.58 2.31; H10 2.49 0.27 1.05; C11 1.97 -0.47 3.01; H12 2.25 -1.50 2.77; H13 2.03 -0.20 4.07; C14 -4.24 1.01 2.50; H15 -4.79 1.91 2.82; H16 -4.64 0.14 3.04; H17 -4.46 0.83 1.43; C18 -2.76 1.12 2.69; O19 -2.09 0.16 2.15; C20 -2.26 2.19 3.45; H21 -3.01 2.89 3.82; C22 -0.93 2.45 3.83; C23 -0.65 3.63 4.73; H24 -1.57 4.13 5.06; H25 -0.03 4.35 4.18; H26 -0.09 3.30 5.61; O27 0.10 1.78 3.51; Ir(s) -0.27 1.25 -0.05; Ir(s) 0.21 -1.36 0.01; O(l) 0.80 -4.48 2.05; H(l) -2.99 -3.62 1.67; O(l) 3.35 3.49 1.33"}, "doubts": ["Some of these results are doubtful; see the notes after them."], "notes_on_the_results": {"doubts": ["On PET-MAD 16 of 112 starts of Ir(C2H4)2(acac)* on the clean face broke up, so it may split as it lands. Its state is only the lowest that stayed whole."]}, "run_times": ["a search for a fragment's layers with the learned potential PET-MAD (260 atoms): 10,130 s on 16 vCPUs (AMD EPYC).", "anneals by molecular dynamics, and relaxations with a learned potential, and not DFT (162 atoms): 131 s on one shared H100.", "relaxations with a learned potential, and not DFT, 2 runs (162 to 189 atoms): 2 to 5 s each on one shared H100.", "rev-vdW-DF2 relaxation of a slab in our DFT code, 8 runs (162 to 189 atoms): 926 to 5,109 s each on 16 vCPUs (AMD EPYC, Intel Xeon).", "rev-vdW-DF2 single point on a slab in our DFT code, with a search for lower electronic states, 6 runs (162 to 189 atoms): 143 to 1,807 s each on 16 vCPUs (AMD EPYC, Intel Xeon).", "a search for a fragment's poses with the learned potential PET-MAD (147 atoms): 2,318 s on 16 vCPUs (AMD EPYC).", "a search for a fragment's poses among spectators with the learned potential PET-MAD (189 atoms): 4,434 s on 16 vCPUs (Intel Xeon).", "r²SCAN+rVV10 single point on a slab in our DFT code, with a search for lower electronic states, 4 runs (162 to 189 atoms): 373 to 1,436 s each on 16 vCPUs (AMD EPYC, Intel Xeon).", "optB88-vdW single point on a slab in our DFT code, with a search for lower electronic states, 4 runs (162 to 189 atoms): 110 to 160 s each on 16 vCPUs (AMD EPYC).", "RPBE single point on a slab in our DFT code, with a search for lower electronic states, 4 runs (162 to 189 atoms): 88 to 182 s each on 16 vCPUs (AMD EPYC, Intel Xeon).", "rev-vdW-DF2 force constants of an adsorbate by finite differences in our DFT code, 5 runs (189 atoms): 1,539 to 3,841 s each on 16 vCPUs (AMD EPYC, Intel Xeon).", "rev-vdW-DF2 relaxation with a molecule's height held in our DFT code, with the learned potential PET-MAD choosing the steps, 2 runs (189 atoms): 1,128 to 2,098 s each on 16 vCPUs (AMD EPYC).", "a run of our DFT code that needed more memory, 2 runs (162 to 189 atoms): 599 to 2,691 s each on 16 vCPUs (Intel Xeon).", "rev-vdW-DF2 single point on a slab in our DFT code, with a search for lower electronic states, 2 runs (162 to 189 atoms): 433 to 541 s each on 32 vCPUs (AMD EPYC, Intel Xeon)."]}